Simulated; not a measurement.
{"formula": "CsLiPtBr6", "space_group": "P312", "property": "orbital make-up of the electronic states", "method": {"name": "r²SCAN+rVV10, with Löwdin's projections of the states", "program": "our DFT code", "known_error": "In our tests on 61 crystals, our DFT code and VASP agreed within 0.05 eV on a centre and 1 point on a share nine times in ten, but another choice of orbitals often changes a share by 10 to 60% of itself, and typically moves a centre by 0.1 eV, or by 0.3 for an early metal's d and 0.7 for a metal's p."}, "notes": ["Our DFT code projects the states on free atoms' orbitals, made orthogonal by Löwdin's method, and our own script averages over energy, so counts and shares are approximate.", "A shell's centre is the mean energy of the middle 80% of its filled states, over all its element's atoms, and its marks are the means around their 10% and 90% points. Its count includes its share of the bonds, so a formally empty shell has one too.", "Energies are from the valence-band top, and states are counted down to −12 eV, or −17 for Cs 5p and Br 4p. A shell may have gaps between its marks, so its centre is a mean and needn't be a level. Weight in a distant band can pull a mark far out, and the centre too.", "The shares of the highest filled and the lowest empty state are means over any states that are degenerate with them. Those within 0.3 eV can differ, since a flatter band nearby can outweigh that state.", "The rest of the states lies in shells that aren't named, such as most elements' outer s, or in no orbital, as between the atoms. Most metals' empty p shells aren't projected on, so their neighbours' counts and shares take in part of that weight.", "The empty d shell of Cs isn't projected on, so the other atoms' shares take in part of that weight.", "These states are calculated without spin–orbit coupling, which would split Br 4p, Cs 5p and Pt 5d.", "The remaining notes are on the crystal's structure and ground state.", "In our tests on compounds of Rh, Ir, Pd, Pt or Au with oxygen or a halogen, the gap in r²SCAN+rVV10 was typically 30 to 50% narrower than HSE06's, which may itself be too wide.", "With spin–orbit coupling a gap in r²SCAN+rVV10 is usually too narrow, so it needn't be nearer the real one than the gap without."], "structure": {"cell": {"a": 6.644, "c": 8.14}, "sites": [["Cs", "1a", 0, 0, 0], ["Li", "1d", "1/3", "2/3", 0.5], ["Pt", "1f", "2/3", "1/3", 0.5], ["Br", "6l", 0.37, 0.0215, 0.6768]], "relaxed_in": "r²SCAN+rVV10", "starting_structure": "a calculated one from the Alexandria database"}, "values": {"filled_shells": {"Cs 5p": {"electrons_per_atom": 6.0, "centre_eV": -6.99, "lower_mark_eV": -7.0, "upper_mark_eV": -6.8}, "Pt 5d": {"electrons_per_atom": 8.2, "centre_eV": -3.29, "lower_mark_eV": -4.5, "upper_mark_eV": -0.4}, "Br 4p": {"electrons_per_atom": 5.4, "centre_eV": -1.47, "lower_mark_eV": -4.1, "upper_mark_eV": -0.2}}, "shares_within_0.3_eV_of_the_valence_band_top_percent": {"Br 4p": 89, "Pt 5d": 10, "the rest": 1}, "shares_within_0.3_eV_of_the_conduction_band_bottom_percent": {"Br 4p": 59, "Pt 5d": 35, "the rest": 6}, "shares_of_the_highest_filled_state_percent": {"Br 4p": 83, "Pt 5d": 16, "the rest": 1}, "shares_of_the_lowest_empty_state_percent": {"Br 4p": 57, "Pt 5d": 36, "the rest": 8}}, "ground_state": {"method": "r²SCAN+rVV10", "program": "our DFT code", "energy_above_hull_meV_per_atom": 90, "magnetic_order": "none"}, "notes_on_the_results": {"notes": ["The highest energy at which Cs 5p holds most of the states is −6.94 eV, and the next band begins 2.15 eV above that."]}, "run_times": {"this_property": ["Our DFT code, r²SCAN+rVV10 single point with density of states (9 atoms, 75 k-points, 700-point k-mesh for the density of states): 24 s on 16 vCPUs (Intel Xeon)."]}}